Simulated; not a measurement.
{"material": "amorphous Si₂Tm₂O₇ on 4H-SiC", "family": "amorphous insulators on GaN and silicon carbide", "design": {"channel": "4H-SiC", "host": "Si", "guest": "Tm", "share": 0.5, "nitrogen": 0}, "what": "band alignment of amorphous Si₂Tm₂O₇ on 4H-SiC(0001)", "method": "The line-up is the mean of 10 stacks in r²SCAN, and the insulator's edges are the median of 6 vibrating cells in dielectric-dependent PBE0. All were quenched with the learned potential PET-MAD. The channel's edges are HSE06's, with spin–orbit coupling. The code is our DFT code, but for the channel's lattice and spin–orbit shift and the permittivity, which are VASP's. The interfaces are abrupt, with no interlayer. A stack has a gap if r²SCAN gives it over 0.3 eV at its one k-point. The others are averaged in, and the barriers are unsound if they are the majority. The optical permittivity is from r²SCAN in VASP.", "check_against_measurements": {"summary": "Barriers for holes were compared with 18 photoemission values from three groups, mostly of simple oxides on GaN. A change of insulator within one group's values was 0.63 eV off, against 1.03 eV for predicting no change, but among the metal oxides alone it was hardly better than predicting no change. Barriers for electrons failed the same check (1.6 eV off, no better than no change), and oxynitrides, the interface's own dipole and the other properties are unchecked.", "properties": {"barrier for holes": {"bar": "missed, with an error in a change of 0.63 eV, where 0.5 was allowed and predicting no change gives 1.03", "least_change_taken_as_resolved": "0.65 eV"}}, "failed": {"barrier for electrons": "an error in a change of 1.63 eV, against a bar of 0.50 and 1.60 for predicting no change"}}, "known_limit": "Against 12 measured cases on GaN and SiC, ten of this method's conduction edges were within about 0.8 eV, as often high as low. MgO's was about 3 eV too low, and that of an oxide of Al and Ti 1.5 eV too high. So a change in the barrier for electrons between insulators was no better than predicting none. Where our DFT code holds a lanthanide's 4f shell in the core, it uses pslibrary's PAW files with an added f projector. That projector was set by agreement with VASP, so a repeat in VASP isn't wholly independent.", "caveats": ["The learned potential treated Tm as Lu. DFT has Tm with its 4f shell in the core, so the edges leave out any 4f levels.", "By our own rule, a cell is partly crystallised if its cations' strongest Bragg peak is over half a perfect crystal's. Glassy ones have 0.15 to 0.4 of it, and some lie between.", "The hybrid's gaps of these glasses can miss those of real films by about 2 eV either way. Silica's is 9.9 eV against a measured 8.9 (Afanas'ev and Stesmans, 2000), and MgO's barriers on GaN are 2.3 eV for holes and 0.1 for electrons, against a measured 1.2 and 2.8 (Supardan and colleagues, 2019)."], "against_photoemission": "This very pair wasn't compared. In the check's SiO₂ on 4H-SiC, the insulator's conduction edge over the channel's valence edge is 0.13 eV above one group's measured value, and the barrier for holes is 0.88 eV above one group's measured value. This design may miss by another amount.", "percent_of_stacks_with_a_gap": 100.0, "channel_gap_ev": 3.137, "values": {"electron_barrier_ev": 1.522, "hole_barrier_ev": 2.638, "insulator_gap_ev": 7.297, "density_g_cm3": 5.554, "optical_permittivity": 2.882}, "standard_errors_of_sampling": {"electron_barrier_ev": 0.177, "hole_barrier_ev": 0.175, "insulator_gap_ev": 0.065, "density_g_cm3": 0.101, "optical_permittivity": 0.037}, "partly_crystallised_but_counted_with_the_rest": {"stacks": "0 of 10", "cells_of_the_glass": "0 of 6"}, "definitions": "The barrier for holes is the channel's valence edge less the insulator's, and that for electrons is the insulator's conduction edge less the channel's. By our own rule, the glass's valence edge passes over one filled level for every 20 anions, which in oxides usually puts it 0.2 to 0.7 eV under the highest, and with nitrogen can put it further. Its conduction edge passes over up to as many empty levels that are spread over fewer than ten atoms.", "run_times": ["r²SCAN and HSE06 on the channel's crystal in our DFT code (8 atoms): 8 s on 16 vCPUs (Intel Xeon).", "melt, quench and vibrations of the glass with PET-MAD, 6 runs (110 atoms): 1,064 to 2,421 s each on 4 vCPUs (AMD EPYC, Intel Xeon).", "r²SCAN relaxation of the glass in our DFT code, 6 runs (110 atoms): 230 to 1,278 s each on 16 vCPUs (AMD EPYC, Intel Xeon).", "levels of the glass in our DFT code, once with HSE06 and twice with dielectric-dependent PBE0, 6 runs (110 atoms): 222 to 451 s each on 16 vCPUs (AMD EPYC, Intel Xeon).", "melt and quench of the insulator on the channel with PET-MAD, 10 runs (279 atoms): 735 to 2,079 s each on 16 vCPUs (AMD EPYC, Intel Xeon).", "r²SCAN relaxation of the stack in our DFT code, 10 runs (375 atoms): 223 to 399 s each on 16 vCPUs (AMD EPYC, Intel Xeon)."]}